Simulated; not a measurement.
{"formula": "Ca5Zn2In", "space_group": "I4/mcm", "property": "surface energy and work function", "of": {"face": "(1 0 2)", "termination": "CaZn, with Ca at 0.42 Å beneath it as cut"}, "method": {"name": "r²SCAN on a slab", "program": "dft", "known_error": "In our r²SCAN tests on four faces of Fe and Ni, work functions were 0.25 to 1.0 eV too low, and Fe's mean surface energy matched measurement; other magnets' are untested."}, "notes": ["The slab was started in the crystal's magnetic order, and no other was tried at the face.", "The surface stress is rough: in our test on one face of a metal, it went from 0.8 to 1.9 N/m with the mesh and the thickness.", "The slab is bare and stoichiometric. A learned potential (PET-OMat) chose its cut and starting positions, from which r²SCAN relaxed it. A reconstruction may have been missed, and no other thickness was tried."], "caution": "The crystal's structure or ground state is in some doubt; see the notes after the results.", "structure": {"cell": {"a": 7.972, "c": 15.302}, "sites": [["Ca", "4c", 0, 0, 0], ["Ca", "16l", 0.1759, 0.6759, 0.1444], ["Zn", "8h", 0.3902, 0.8902, 0], ["In", "4a", 0, 0, 0.25]], "relaxed_in": "r²SCAN", "starting_structure": "a calculated one from the Alexandria database", "slab": {"atoms": 64, "thickness_A": 11.0, "surface_cell": {"a": 7.97, "b": 22.1, "gamma": 90.0}}}, "values": {"surface_energy_J_per_m2": 0.63, "work_function_eV": 3.04, "tensile_surface_stress_averaged_over_directions_N_per_m": 0.2, "outer_atoms_move_out_from_slab_middle_A": {"Zn": -0.21, "Ca": -0.04}}, "ground_state": {"method": "r²SCAN", "program": "dft", "energy_above_hull_meV_per_atom": 0, "magnetic_order": "ferromagnetic"}, "notes_on_the_results": {"notes": ["The cut breaks 9.1 Ca–Ca (3.64 to 3.97 Å), 9.1 Ca–Zn (3.22 to 3.27 Å) and 6.8 Ca–In (3.35 to 3.83 Å) bonds per nm², for the two new faces together.", "The remaining notes are on the crystal's structure and ground state.", "DFT often gives a metal weak moments that the real one lacks, so this one's may not be real."]}, "run_times": {"this_property": ["The learned potential PET-OMat, first guess at the structure, which DFT may not use (16 atoms): 30 s on 4 vCPUs (AMD EPYC).", "The learned potential PET-OMat, screening and relaxations of candidate slabs, 4 runs (at most 96 atoms): from 47 s (1 face) to 3.9 min (14 faces) on 16 vCPUs, summing to 6.5 min.", "r²SCAN relaxation in a fixed cell, 5 runs (spin-polarised, cell with vacuum): from 96 s (32 atoms, 25 k-points, 4 steps) to 15 min (64 atoms, 10 k-points, 6 steps) on 16 vCPUs, summing to 36 min.", "r²SCAN single point, 9 runs (spin-polarised): from 90 s (32 atoms, 49 k-points, cell with vacuum) to 23 min (16 atoms, 504 k-points) on 16 vCPUs, summing to 75 min.", "Together these used 32 vCPU-hours.", "These runs were for 5 cuts of its faces together."]}}